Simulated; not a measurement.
{"formula": "Ti5Au", "space_group": "Cmmm", "property": "magnetic ground state among collinear orders", "method": {"name": "r²SCAN", "program": "dft", "known_error": "On metals with no moment on V to Ni or in an f shell in our tests, it told rightly whether a magnet has a net moment or is an antiferromagnet in 4 of 7, gave moments to 7 of 18 that have no magnetic order, and made weak magnets' moments several times too large. Its competing phases and elements may have used any of our builds. Put on one zero, their energies agreed within 0.13 meV per atom in nine of ten, but about one magnetic run in fifty ended in another state."}, "notes": ["The moments are spins alone, and a site's is that within a sphere whose radius is about 0.4 of its atom's shortest bond.", "A label such as Ti1 counts that element's sites, in the structure's order.", "The values with spin–orbit coupling rest on a further run, with no atom moved and the spins started along c. All the others leave it out.", "r²SCAN can give a metal moments that are too large, or that the real one lacks, and can choose the wrong order."], "caution": "Some of these results are doubtful; see the notes after them.", "structure": {"cell": {"a": 4.164, "b": 11.919, "c": 4.138}, "sites": [["Ti", "2a", 0, 0, 0], ["Ti", "4i", 0, 0.3263, 0], ["Ti", "4j", 0, 0.1669, 0.5], ["Au", "2c", 0.5, 0, 0.5]], "relaxed_in": "r²SCAN", "starting_structure": "a calculated one from the Alexandria database"}, "values": {"magnetic_order": "antiferromagnetic", "kind_of_order_is_decided_in_this_method": true, "net_moment_μB_per_formula_unit": 0.0, "site_moments_μB": {"Ti1": [1.19, -1.19], "Ti2": [0.07, -0.07], "Ti3": [0.17, -0.17]}, "with_spin_orbit": {"sizes_of_spin_moments_μB": {"Ti": {"from": 0.08, "to": 1.18}}}, "without_it_on_the_same_k_points": {"sizes_of_spin_moments_μB": {"Ti": {"from": 0.08, "to": 1.19}}}, "list_of_orders": [{"order": "the ground state's order (spins opposed in half of the Ti1–Ti1 pairs at 4.15 Å and half at 6.31 Å)", "energy_meV_per_magnetic_atom": -46}, {"order": "spins opposed in half of the Ti1–Ti1 pairs at 4.15 Å and all at 6.31 Å", "energy_meV_per_magnetic_atom": -45}, {"order": "spins opposed in half of the Ti1–Ti1 pairs at 4.15 Å and none at 6.31 Å", "energy_meV_per_magnetic_atom": -37}, {"order": "spins opposed in all of the Ti1–Ti1 pairs at 4.15 Å and half at 6.31 Å", "energy_meV_per_magnetic_atom": -3.2}, {"order": "parallel spins", "energy_meV_per_magnetic_atom": 0}]}, "ground_state": {"method": "r²SCAN", "program": "dft", "energy_above_hull_meV_per_atom": 69}, "notes_on_the_results": {"notes": ["By their coarse meshes of k-points, the list's energies can be several meV off.", "Spins are parallel out to 4.14 Å, and opposed in all of the Ti1–Ti1 pairs at 4.16 Å and in all at 5.87 Å. That leaves out the Ti atoms with smaller moments. The spins form alternating (110) layers, 3.9 Å apart.", "This is the lowest state found from seven collinear starts. The list's distances and energies, per magnetic atom, are from rougher runs with fewer k-points, on the structure relaxed from parallel spins. With the two compared states relaxed and with the full k-points, this state lies 51 meV per magnetic atom below parallel spins. The list leaves out further states, from +15.3 up. The atoms that count as magnetic here are 1/5 of the Ti."]}}